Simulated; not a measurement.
{"formula": "MnAs2O4", "space_group": "P4_2/mbc", "property": "refractive index and optical absorption", "method": {"name": "r²SCAN+U by independent particles, moved to HSE06's gap, without excitons, local fields, phonons or spin–orbit coupling", "program": "dft", "known_error": "We have no test on magnets, and in our tests on 54 other crystals with direct gaps over 1.2 eV, it missed the refractive index measured below the gap by 3% on average."}, "notes": ["In a magnet one shift for all transitions is crude, and those within an ion's own shell, which colour many such crystals, are missing.", "The onsets share the error of HSE06's gap. In our tests on eight chalcogenides of divalent manganese, HSE06 missed the measured gap by 0.3 eV on average, and was about 1 eV too narrow in the one oxide.", "The remaining notes are on the crystal's structure and ground state.", "In our tests on oxides, the gap in r²SCAN with a U missed measured ones by 0.5 eV on average, and was about as often too wide as too narrow.", "r²SCAN+U can choose the wrong magnetic order, or give one to a crystal that really has none."], "caution": "The crystal's structure or ground state is in some doubt; see the notes after the results.", "values": {"refractive_index_at_long_wavelengths": 1.93, "electronic_permittivity": 3.71, "refractive_index_at_589_nm": 1.98, "refractive_index_at_589_nm_by_polarisation": {"across c": 1.94, "along c": 2.04}, "birefringence_at_long_wavelengths": 0.091, "birefringence_at_589_nm": 0.098, "abbe_number": 26, "onset_of_direct_absorption_at_1_per_μm_eV": 4.31, "onset_above_band_gap_eV": 0.99, "onset_of_direct_absorption_at_10_per_μm_eV": 4.78, "direct_absorption_at_589_nm_per_μm": 0, "efficiency_of_an_ideal_solar_cell_0.5_μm_thick_by_direct_absorption_percent": 0.4}, "structure": {"cell": {"a": 8.632, "c": 5.705}, "sites": [["Mn", "4d", 0, 0.5, 0.25], ["As", "8h", 0.1752, 0.1909, 0], ["O", "8g", 0.1851, 0.6851, 0.25], ["O", "8h", 0.1423, 0.3884, 0]], "relaxed_in": "r²SCAN+U (U = 1.7 eV on Mn)", "starting_structure": "a calculated one from the Materials Project"}, "ground_state": {"method": "r²SCAN+U", "program": "dft", "energy_above_hull_meV_per_atom": 18, "magnetic_order": "antiferromagnetic"}, "notes_on_the_results": {"notes": ["Every transition is moved up by 0.98 eV, which makes the least direct gap 3.32 eV, as in HSE06. That is also its band gap.", "The transition across r²SCAN+U's least direct gap, at Γ, is forbidden or nearly so: its Kane energy 2|p|²/m is under 0.01 eV. The first transition at that point whose mean Kane energy is 1 eV or more lies 1.24 eV higher.", "Direct absorption that is under 1 per μm, but can still matter in a thick piece, begins at the least direct gap of 3.32 eV.", "The polarisations' onsets lie close together: their spread, from where one reaches 1 per μm to where all do, is 0.07 eV.", "Up to 10 eV, the mean ε₂, smoothed by 0.1 eV, has peaks of 4.6 at 6.1 eV, 3.8 at 7.2 eV and 3.6 at 8.5 eV.", "The remaining notes are on the crystal's structure and ground state.", "The crystal lies 18 meV per atom above another structure of this formula, one from our own calculations in space group C2."]}, "run_times": {"this_property": ["HSE06 single point (28 atoms, 16 k-points, spin-polarised): 51 s on 16 vCPUs (AMD EPYC).", "r²SCAN+U single point with independent-particle optics (28 atoms, 90 k-points, 45-point k-mesh for the optics, 247 bands, k·p interpolation between the k-points, spin-polarised): 90 s on 16 vCPUs (AMD EPYC).", "r²SCAN+U single point with independent-particle optics (28 atoms, 90 k-points, 1 k-point for the optics, 61 empty bands, spin-polarised): 78 s on 16 vCPUs (AMD EPYC).", "Together these used 58 vCPU-minutes."]}}